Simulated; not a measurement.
{"formula": "C2H5O3Re", "space_group": "P2_1/c", "property": "band gap", "method": {"name": "HSE06, without phonons or spin–orbit coupling, but for the values that name the coupling", "program": "dft", "known_error": "In our tests on crystals of molecules or rare-gas atoms, HSE06's gap was 2 to 4.6 eV narrower than our G₀W₀'s and 3.8 narrower than one measured band gap, though 0.3 above one edge of absorption."}, "notes": ["HSE06's band edges were sought on its k-mesh, at points where the ground state's bands lie at or near their edges, and where its own levels pointed to a narrower gap. So a place that symmetry doesn't fix is usually taken from those bands, and is only rough.", "The change that spin–orbit coupling makes to the gap is from HSE06 made self-consistent with it.", "Coordinates of k are in the reciprocal axes of the conventional cell."], "structure": {"cell": {"a": 6.302, "b": 4.914, "c": 15.461, "beta": 106.46}, "sites": [["Re", "4e", 0.1876, 0.1959, 0.1869], ["H", "4e", 0.091, 0.239, 0.477], ["H", "4e", 0.273, -0.0204, 0.0046], ["H", "4e", 0.3527, 0.221, 0.4594], ["H", "4e", 0.3612, 0.5391, 0.1015], ["H", "4e", 0.4664, 0.7515, 0.8697], ["C", "4e", 0.2636, 0.2013, 0.0053], ["C", "4e", 0.3629, 0.1836, 0.5998], ["O", "4e", 0.0723, 0.6764, 0.8566], ["O", "4e", 0.1902, 0.6508, 0.6824], ["O", "4e", 0.3204, 0.1798, 0.791]], "relaxed_in": "r²SCAN+rVV10", "starting_structure": "a measured one from the Crystallography Open Database"}, "values": {"band_gap_eV": 5.05, "gap_type": "indirect", "valence_top_at": "Γ", "conduction_bottom_at": "near k = (0, 0.44, 0)", "least_direct_gap_eV": 5.1, "least_direct_gap_at": "Γ", "band_gap_with_spin_orbit_eV": 5.0, "gap_type_with_spin_orbit": "indirect, but nearly direct", "least_direct_gap_with_spin_orbit_eV": 5.03}, "ground_state": {"method": "r²SCAN+rVV10", "program": "dft", "energy_above_hull_meV_per_atom": 213, "band_gap_eV": 4.02, "band_gap_with_spin_orbit_eV": 3.97, "magnetic_order": "none"}, "notes_on_the_results": {"notes": ["The remaining notes are on the crystal's structure and ground state.", "Its volume ends 6% smaller than in the measured structure from which it began. The calculation leaves out thermal and zero-point expansion."]}, "run_times": {"this_property": ["HSE06 single point with band energies, 2 runs (44 atoms, 12 k-points): 24 s (bands at 2 k-points) and 28 s (bands at 8 k-points) on 16 vCPUs (Intel Xeon).", "HSE06+SOC single point with band energies (44 atoms, 12 k-points, bands at 2 k-points): 2.4 min on 32 vCPUs (Intel Xeon).", "Together these used 91 vCPU-minutes."]}}